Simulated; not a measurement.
{"formula": "NaTlTcF6", "space_group": "P-31c", "property": "magnetic ground state among collinear orders", "method": {"name": "r²SCAN", "program": "dft", "known_error": "On insulators without a U in our tests, it told rightly whether a magnet has a net moment or is an antiferromagnet in 124 of 135, missed measured ordered moments by 0.4 μB on average, and gave an order to 9 of 22 that really have none. Its competing phases and elements may have used any of our builds. Put on one zero, their energies agreed within 0.13 meV per atom in nine of ten, but about one magnetic run in fifty ended in another state."}, "notes": ["The moments are spins alone, and a site's is that within a sphere whose radius is about 0.4 of its atom's shortest bond. That holds only a third to three quarters of a 4d or 5d ion's spin.", "The values with spin–orbit coupling rest on a further run, with no atom moved and the spins started along c. All the others leave it out."], "caution": "Some of these results are doubtful; see the notes after them.", "structure": {"cell": {"a": 5.737, "c": 11.509}, "sites": [["Na", "2c", "1/3", "2/3", 0.25], ["Tl", "2b", 0, 0, 0], ["Tc", "2d", "2/3", "1/3", 0.25], ["F", "12i", 0.0461, 0.3937, 0.6549]], "relaxed_in": "r²SCAN", "starting_structure": "a calculated one from the Alexandria database"}, "values": {"magnetic_order": "antiferromagnetic", "kind_of_order_is_decided_in_this_method": false, "net_moment_μB_per_formula_unit": 0.0, "site_moments_μB": {"Tc": [1.73, -1.73], "F": [0.07, -0.07]}, "with_spin_orbit": {"sizes_of_spin_moments_μB": {"Tc": 1.73}}, "without_it_on_the_same_k_points": {"sizes_of_spin_moments_μB": {"Tc": 1.73}}, "list_of_orders": [{"order": "spins opposed in 2/3 of the Tc–Tc pairs at 5.74 Å and 1/3 at 6.64 Å", "energy_meV_per_magnetic_atom": -0.3}, {"order": "the ground state's order (spins opposed in none of the Tc–Tc pairs at 5.74 Å and all at 6.64 Å)", "energy_meV_per_magnetic_atom": -0.3}, {"order": "spins opposed in 2/3 of the Tc–Tc pairs at 5.74 Å and half at 6.64 Å", "energy_meV_per_magnetic_atom": -0.3}, {"order": "spins opposed in 2/3 of the Tc–Tc pairs at 5.74 Å and 2/3 at 6.64 Å", "energy_meV_per_magnetic_atom": -0.2}, {"order": "parallel spins", "energy_meV_per_magnetic_atom": 0}]}, "ground_state": {"method": "r²SCAN", "program": "dft", "energy_above_hull_meV_per_atom": 25}, "notes_on_the_results": {"notes": ["By their coarse meshes of k-points, the list's energies can be several meV off.", "The lowest orders that were compared lie within 1 meV per magnetic atom of each other, so in this method the crystal would order only below about 10 K, if at all, unless other pairs of spins couple more strongly.", "The magnetic order is undecided, since the lowest states are too close to rank with confidence. One of them has a net moment of 3.0 μB per formula unit, and the values are for another. Spins are parallel out to 5.74 Å, and opposed in all of the Tc–Tc pairs at 6.64 Å and in all at 8.77 Å. The spins form alternating (001) layers, 5.8 Å apart.", "This is the lowest state found from seven collinear starts. The list's distances and energies, per Tc, are from rougher runs with fewer k-points, on the structure relaxed from parallel spins. With the full k-points, and relaxed only where that promised a gain, this state lies 0.3 meV per Tc below parallel spins. Relaxing this order promised next to no gain, so its structure is the one to which the parallel start relaxed. The gap depends on the order: in r²SCAN and on the same k-points, another state, with a net moment of 3.0 μB per formula unit, has a gap that is 0.17 eV narrower. The list leaves out further states, from −0.1 up.", "Without a U, the gap in r²SCAN of a compound with moments on an open d shell can be several times too narrow."]}}